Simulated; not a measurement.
{"formula": "TlBS2", "space_group": "R-3m", "property": "electric field gradients and quadrupole couplings", "method": {"name": "r²SCAN", "program": "dft", "known_error": "In our tests on 74 crystals, 83 quadrupole couplings of various elements lay typically 10% from the measured ones, and within 25% four times in five, though small ones can be far off."}, "notes": ["The gradients are for atoms at rest. Vzz is the tensor's principal value of largest size. A coupling is the size of eQVzz/h, for the isotope's tabulated quadrupole moment Q (Stone, IAEA, INDC(NDS)-0833, 2021). A site's number counts its element's sites in the structure's order.", "Spin–orbit coupling is left out, which can move the gradients at and beside Tl. In our tests it moved some heavy elements' by next to nothing, and Bi's in Bi₂Se₃ by over half.", "We haven't compared a gradient at Tl with measurement, so the known error doesn't cover it.", "The remaining notes are on the crystal's structure and ground state.", "The gap in r²SCAN is typically 20 to 30% too narrow, by our tests."], "caution": "Some of these results are doubtful; see the notes after them.", "structure": {"cell": {"a": 10.01, "c": 17.75}, "sites": [["Tl", "18h", 0.1338, 0.8662, 0.0919], ["B", "18h", 0.1022, 0.8978, 0.2959], ["S", "18h", 0.1062, 0.8938, 0.7375], ["S", "18h", 0.1256, 0.8744, 0.4056]], "relaxed_in": "r²SCAN", "starting_structure": "a measured one from the Crystallography Open Database"}, "values": {"sites": {"Tl": {"Vzz_1e21_V_per_m2": 11.2, "asymmetry": 0.9}, "B": {"Vzz_1e21_V_per_m2": 0.49, "asymmetry": 0.38, "Vzz_axis": "along c", "isotope": "11B", "quadrupole_coupling_size_MHz": 0.477, "highest_NQR_line_MHz": 0.244}, "S1": {"Vzz_1e21_V_per_m2": -10.5, "asymmetry": 0.79, "isotope": "33S", "quadrupole_coupling_size_MHz": 17.7, "highest_NQR_line_MHz": 9.71}, "S2": {"Vzz_1e21_V_per_m2": -8.82, "asymmetry": 0.7, "isotope": "33S", "quadrupole_coupling_size_MHz": 14.8, "highest_NQR_line_MHz": 7.99}}}, "ground_state": {"method": "r²SCAN", "program": "dft", "energy_above_hull_meV_per_atom": 0, "magnetic_order": "none"}, "notes_on_the_results": {"notes": ["By Löwdin's projections, B's p orbital along the axis of Vzz holds 0.75 electrons, and the two across it 0.78 each on average. These counts move charge from anions to cations, so they compare only between sites with like neighbours, and to about 0.03 electron. In our tests an imbalance of under 0.2 electron followed the gradient poorly.", "Where the asymmetry is near 1, Vzz's sign and axis say little."]}, "run_times": {"this_property": ["r²SCAN single point with electric field gradients (24 atoms, 80 k-points): 19 s on 4 vCPUs (AMD EPYC).", "r²SCAN single point (24 atoms, 80 k-points): 27 s on 4 vCPUs (AMD EPYC).", "Together these used 3.1 vCPU-minutes."]}}